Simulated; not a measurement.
{"formula": "CuInSeS", "space_group": "R3m", "property": "Bader charges", "method": {"name": "r²SCAN, with Bader's analysis of the density", "program": "our DFT code", "known_error": "In our tests on over 100 crystals, our DFT code's and VASP's mean charges of an element differed by 0.01 e in the median, and by about 0.3 e at most, in perchlorates, where our DFT code's match a calculation with all the electrons."}, "notes": ["A Bader charge is not an oxidation state: in a salt it's usually smaller, and in an alloy it also counts how the atoms share the space.", "Our own script averages the atoms' charges, and gives any maximum of the density on a bond between two like atoms of a non-metal or metalloid to those atoms.", "Electrons between the atoms, as in an electride, count as an atom's unless the density has a maximum there.", "The remaining notes are on the crystal's structure and ground state.", "r²SCAN puts Cu's and Ag's filled d levels too high, so such a compound's gap is typically 0.6 to 1.1 eV too narrow, and can close."], "structure": {"cell": {"a": 4.036, "c": 19.575}, "sites": [["Cu", "3a", 0, 0, 0], ["In", "3a", 0, 0, 0.4916], ["Se", "3a", 0, 0, 0.3625], ["S", "3a", 0, 0, 0.881]], "relaxed_in": "r²SCAN", "starting_structure": "a calculated one from the Alexandria database"}, "values": {"mean_charges_e": {"Cu": 0.44, "In": 1.18, "Se": -0.71, "S": -0.91}, "mean_basin_volumes_Å3": {"Cu": 15.1, "In": 20.5, "Se": 29.0, "S": 27.4}}, "ground_state": {"method": "r²SCAN", "program": "our DFT code", "energy_above_hull_meV_per_atom": 79, "magnetic_order": "none"}, "notes_on_the_results": {"notes": ["The remaining notes are on the crystal's structure and ground state.", "Another structure of this formula, one from the Materials Project in space group I2_12_12_1, lies 74 meV per atom below the crystal."]}, "run_times": {"this_property": ["Our DFT code, r²SCAN single point with Bader charges (4 atoms, 2,704 k-points): 38 s on 4 vCPUs (AMD EPYC)."]}}